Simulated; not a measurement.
{"formula": "Zr5Al3P", "space_group": "P6_3/mcm", "property": "Bader charges", "method": {"name": "r²SCAN, with Bader's analysis of the density", "program": "our DFT code", "known_error": "In our tests on over 100 crystals, our DFT code's and VASP's mean charges of an element differed by 0.01 e in the median, and by about 0.3 e at most, in perchlorates, where our DFT code's match a calculation with all the electrons."}, "notes": ["Sites are numbered by element in the order of the structure's list, and are given only where an element's atoms differ by 0.05 e or more.", "A Bader charge is not an oxidation state: in a salt it's usually smaller, and in an alloy it also counts how the atoms share the space.", "Our own script averages the atoms' charges, and gives any maximum of the density on a bond between two like atoms of a non-metal or metalloid to those atoms.", "Electrons between the atoms, as in an electride, count as an atom's unless the density has a maximum there."], "values": {"mean_charges_e": {"Zr": 1.11, "Al": -1.29, "P": -1.66}, "charges_of_unlike_sites_e": {"Zr1": 0.86, "Zr2": 1.27}, "mean_basin_volumes_Å3": {"Zr": 17.1, "Al": 24.5, "P": 20.2}}, "structure": {"cell": {"a": 8.361, "c": 5.92}, "sites": [["Zr", "4d", "1/3", "2/3", 0], ["Zr", "6g", 0.2516, 0, 0.25], ["Al", "6g", 0.6035, 0, 0.25], ["P", "2b", 0, 0, 0]], "relaxed_in": "r²SCAN", "starting_structure": "a calculated one from the Alexandria database"}, "ground_state": {"method": "r²SCAN", "program": "our DFT code", "energy_above_hull_meV_per_atom": 59, "magnetic_order": "none"}, "run_times": {"this_property": ["Our DFT code, r²SCAN single point with Bader charges (18 atoms, 324 k-points): 21 s on 16 vCPUs (AMD EPYC)."]}}